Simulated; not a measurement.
{"formula": "LiCaSb", "space_group": "Pnma", "property": "band gap", "method": {"name": "HSE06, without phonons or spin–orbit coupling, but for the values that name the coupling", "program": "dft", "known_error": "In our tests on 150 semiconductors to which it gave 1 to 4 eV, HSE06 missed the measured gap by 0.3 eV on average, and was up to about 1 eV too narrow in ionic ones."}, "notes": ["The change that spin–orbit coupling makes to the gap is from HSE06 made self-consistent with it.", "In our tests on 16 gaps under 4 eV, HSE06 with the coupling was 0.2 eV narrower than measured on average, and it can be 1 eV narrower in an ionic crystal."], "values": {"band_gap_eV": 1.22, "gap_type": "direct", "valence_top_at": "Γ", "conduction_bottom_at": "Γ", "least_direct_gap_eV": 1.22, "band_gap_with_spin_orbit_eV": 1.06, "least_direct_gap_with_spin_orbit_eV": 1.06}, "structure": {"cell": {"a": 7.657, "b": 4.626, "c": 8.321}, "sites": [["Li", "4c", 0.1507, 0.25, 0.0721], ["Ca", "4c", 0.0106, 0.25, 0.7023], ["Sb", "4c", 0.2685, 0.25, 0.4002]], "relaxed_in": "r²SCAN", "starting_structure": "a calculated one from the Materials Project"}, "ground_state": {"method": "r²SCAN", "program": "dft", "energy_above_hull_meV_per_atom": 0, "band_gap_eV": 1.01, "band_gap_with_spin_orbit_eV": 0.87, "magnetic_order": "none"}, "run_times": {"this_property": ["HSE06 single point with band energies (12 atoms, 54 k-points, bands at 3 k-points): 23 s on 16 vCPUs (AMD EPYC).", "HSE06 single point (12 atoms, 18 k-points): 10 s on 16 vCPUs (AMD EPYC).", "HSE06+SOC single point (12 atoms, 18 k-points): 97 s on 16 vCPUs (Intel Xeon).", "Together these used 35 vCPU-minutes."]}}